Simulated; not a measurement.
{"formula": "Hf2PdGe2", "space_group": "C2/m", "property": "Bader charges", "method": {"name": "r²SCAN, with Bader's analysis of the density", "program": "our DFT code", "known_error": "In our tests on over 100 crystals, our DFT code's and VASP's mean charges of an element differed by 0.01 e in the median, and by about 0.3 e at most, in perchlorates, where our DFT code's match a calculation with all the electrons."}, "notes": ["Sites are numbered by element in the order of the structure's list, and are given only where an element's atoms differ by 0.05 e or more.", "A Bader charge is not an oxidation state: in a salt it's usually smaller, and in an alloy it also counts how the atoms share the space.", "Our own script averages the atoms' charges, and gives any maximum of the density on a bond between two like atoms of a non-metal or metalloid to those atoms.", "Electrons between the atoms, as in an electride, count as an atom's unless the density has a maximum there.", "The values leave out spin–orbit coupling."], "values": {"mean_charges_e": {"Hf": 1.47, "Pd": -0.95, "Ge": -1.0}, "charges_of_unlike_sites_e": {"Hf1": 1.52, "Hf2": 1.42, "Ge1": -0.63, "Ge2": -1.36}, "mean_basin_volumes_Å3": {"Hf": 15.3, "Pd": 18.7, "Ge": 19.1}}, "structure": {"cell": {"a": 10.329, "b": 3.987, "c": 9.585, "beta": 117.64}, "sites": [["Hf", "4i", 0.0109, 0, 0.1835], ["Hf", "4i", 0.1907, 0, 0.6008], ["Pd", "4i", 0.2878, 0, 0.1459], ["Ge", "4i", 0.366, 0, 0.9289], ["Ge", "4i", 0.4676, 0, 0.6124]], "relaxed_in": "r²SCAN", "starting_structure": "a calculated one from the Alexandria database"}, "ground_state": {"method": "r²SCAN", "program": "our DFT code", "energy_above_hull_meV_per_atom": 69, "magnetic_order": "none"}, "run_times": {"this_property": ["Our DFT code, r²SCAN single point with Bader charges (10 atoms, 540 k-points): 12 s on 16 vCPUs (AMD EPYC)."]}}